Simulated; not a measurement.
{"formula": "RuSbO4", "space_group": "I4_1md", "property": "lattice thermal conductivity", "of": {"temperature_K": 300}, "method": {"name": "the phonons' Boltzmann equation with three-phonon, four-phonon and isotope scattering but none by spins, and wave-like tunnelling between branches, on forces from r²SCAN", "program": "The DFT code, phono3py 4.13 and FourPhonon 1.3, with our own scripts for the force constants", "known_error": "In our test of r²SCAN near 300 K on 44 crystals that are bonded in three dimensions, it lay typically 13% above single crystals' measured values and 50% above polycrystals', and one in ten was off by a factor of 2. None of those was a metal or a magnet, or held hydrogen."}, "notes": ["The conductivity is a mean over directions, for the perfect lattice as it is at 0 K, whether or not that survives to this temperature.", "The force constants were fitted to the forces in 118 randomly displaced supercells, with Born charges found by perturbation theory with PBEsol+U, on the crystal as relaxed in that, with a U of 3.5 eV on Ru.", "The forces are those of the antiferromagnetic state that was calculated, at 0 K. Heat that the spins carry is left out, and so is their scattering of phonons. That scattering would lower the lattice's part, above all where the spins are disordered. In our test at 300 K, MnF₂, MnO and MnTe, and NiO and Fe₂O₃ with a U, came out at 0.7 to 1.4 times their measured conductivities, but Cr₂O₃ at 3.4 times.", "The strongest bonds set the cubic forces' share, which says little of a loosely held atom.", "The carriers' medians are weighted by the heat that each mode carries, and that of the free path needn't be the product of the other two. These medians follow whichever modes still carry the heat, so more scattering can raise them.", "Branches are counted from the lowest at each wavevector.", "The phonons' mesh has 686 wavevectors, and a listed mode's share of the heat is that of all its equivalent wavevectors together. The modes nearest Γ also stand for the longer waves that the mesh misses, so their shares, and those of the lowest frequencies, depend on the mesh.", "Tunnelling between branches is in the conductivity, and is left out of the shares of the heat and of the medians.", "The crystal is taken as perfectly ordered, and any mixing of its elements on one kind of site, as in a solid solution, would usually lower the conductivity, and greatly if their masses differ widely.", "An element's sites are numbered in the order in which the structure lists them.", "The heat capacity and the diffusivity too are the vibrations' alone.", "Wavevectors q are in the reciprocal axes of the conventional cell.", "The values leave out spin–orbit coupling.", "The remaining notes are on the crystal's structure and ground state.", "The magnetic orders were compared without spin–orbit coupling, which is strong on Ru, and can change which is lowest.", "r²SCAN can choose the wrong magnetic order, or give one to a crystal that really has none."], "caution": "The crystal's structure or ground state is in some doubt; see the notes after the results.", "values": {"conductivity_W_per_m_K": 42, "conductivity_by_axis_W_per_m_K": {"a": 36, "b": 36, "c": 53}, "isotopically_pure_conductivity_W_per_m_K": 43, "conductivity_in_100_nm_grains_W_per_m_K": 20, "conductivity_by_axis_within_one_100_nm_grain_W_per_m_K": {"a": 17, "b": 17, "c": 24}, "frequency_below_which_heat_is_carried_in_100_nm_grains_cm-1": {"50%": 127, "90%": 261}, "percent_of_heat_by_the_lowest_three_branches_in_100_nm_grains": 62, "lattice_thermal_diffusivity_mm2_per_s": 16, "isochoric_heat_capacity_MJ_per_m3_K": 2.69, "heat_carriers": {"median_free_path_nm": 110, "median_speed_km_per_s": 3.8, "median_lifetime_ps": 25, "percent_of_heat_capacity_that_carries_half_the_heat": 1.7}, "frequency_below_which_heat_is_carried_cm-1": {"50%": 97, "90%": 213}, "percent_of_heat_by_frequency_cm-1": {"0 to 50": 13, "50 to 100": 39, "100 to 150": 25, "150 to 200": 11, "200 to 250": 6, "250 to 300": 3, "over 300": 2}, "percent_of_heat_by_branch": {"1": 32, "2": 24, "3": 23, "4": 4, "5": 2, "6": 3, "7 to 36": 13}, "modes_that_carry_the_most_heat": [{"branch": 3, "at": "q = (1/7, 0, 1/7)", "equivalent_wavevectors": 8, "frequency_cm-1": 80, "speed_km_per_s": 7.5, "lifetime_ps": 45, "percent_of_heat": 3.4}, {"branch": 2, "at": "q = (1/7, 0, 0)", "equivalent_wavevectors": 4, "frequency_cm-1": 28, "speed_km_per_s": 3.8, "lifetime_ps": 280, "percent_of_heat": 3.2}, {"branch": 3, "at": "q = (0, 0, 1/7)", "equivalent_wavevectors": 2, "frequency_cm-1": 63, "speed_km_per_s": 8.3, "lifetime_ps": 110, "percent_of_heat": 3.0}, {"branch": 3, "at": "q = (1/7, 1/7, 1/7)", "equivalent_wavevectors": 8, "frequency_cm-1": 89, "speed_km_per_s": 7.1, "lifetime_ps": 40, "percent_of_heat": 2.5}, {"branch": 1, "at": "q = (1/7, 0, 1/7)", "equivalent_wavevectors": 8, "frequency_cm-1": 33, "speed_km_per_s": 3.6, "lifetime_ps": 140, "percent_of_heat": 2.5}, {"branch": 3, "at": "q = (1/7, 0, 0)", "equivalent_wavevectors": 4, "frequency_cm-1": 59, "speed_km_per_s": 7.9, "lifetime_ps": 41, "percent_of_heat": 2.0}, {"branch": 2, "at": "q = (1/7, 0, 1/7)", "equivalent_wavevectors": 8, "frequency_cm-1": 50, "speed_km_per_s": 4.7, "lifetime_ps": 65, "percent_of_heat": 1.9}, {"branch": 1, "at": "q = (1/7, 1/7, 1/7)", "equivalent_wavevectors": 8, "frequency_cm-1": 50, "speed_km_per_s": 3.9, "lifetime_ps": 94, "percent_of_heat": 1.7}], "heat_capacity_weighted_anharmonic_linewidth_percent_of_frequency": 0.58, "cubic_forces_at_classical_thermal_displacements_percent_of_harmonic": 13, "four_phonon_percent_of_heat_carrying_phonons_scattering": 3, "tunnelling_percent_of_conductivity": 2}, "structure": {"cell": {"a": 6.551, "c": 6.303}, "sites": [["Ru", "4a", 0, 0, 0], ["Sb", "4a", 0, 0, 0.4913], ["O", "8b", 0, 0.1923, 0.7377], ["O", "8b", 0, 0.1953, 0.248]], "relaxed_in": "r²SCAN", "starting_structure": "a calculated one from the Alexandria database"}, "ground_state": {"method": "r²SCAN", "program": "dft", "energy_above_hull_meV_per_atom": 0, "magnetic_order": "antiferromagnetic"}, "notes_on_the_results": {"notes": ["The conductivity would be 3% higher without four-phonon scattering, and 1% higher in the relaxation-time approximation.", "Our own correction for the longest sound waves, which phono3py's mesh samples poorly, gives 11% of the conductivity.", "The grains' walls are taken to scatter every phonon. The conductivity in grains includes 0.66 W/(m K) of tunnelling, which was calculated again with the walls' scattering added to the modes' widths. The values by axis within one grain include tunnelling.", "By the fitted force constants, the lowest optical mode at Γ is 119 cm⁻¹, moving the atoms mostly perpendicular to c, with 100% of its kinetic energy on O (59% on O1 and 41% on O2); and the lowest mode of the waves that double the cell, at the zone-boundary point q = (0, 0, 1), is 95 cm⁻¹, moving the atoms mostly perpendicular to c, with 60% of its kinetic energy on Sb, 28% on Ru and 12% on O. A mode can be low because its atoms are heavy, so these shares needn't show which atom is held most loosely.", "A separate calculation of its harmonic spectrum, by frozen waves, found no imaginary mode at its own wavevectors.", "The remaining notes are on the crystal's structure and ground state.", "Without a U, the gap in r²SCAN of a compound with moments on an open d shell can be several times too narrow."]}, "run_times": {"this_property": ["Drawing of randomly displaced supercells: 2 s on 4 vCPUs (AMD EPYC).", "r²SCAN single point, 122 runs (spin-polarised): from 21 s (48 atoms, 3×3×3 k-mesh) to 2.9 min (60 atoms, 96 k-points) on 16 vCPUs, summing to 1.8 h.", "PBEsol+U single point, 5 runs (12 atoms, spin-polarised): from 7 s (4×4×4 k-mesh) to 22 s (256 k-points) on 4 vCPUs (AMD EPYC), summing to 55 s.", "PBEsol+U search for the lowest filling of the orbitals, 2 runs (12 atoms, 3×3×3 k-mesh, spin-polarised, light settings): 8 to 25 s each on 4 vCPUs (AMD EPYC).", "PBEsol+U relaxation (12 atoms, 5×5×5 k-mesh, spin-polarised, 6 steps): 10 s on 16 vCPUs (AMD EPYC).", "PBEsol+U single point with band energies (12 atoms, 256 k-points, bands at 136 k-points, spin-polarised): 13 s on 16 vCPUs (AMD EPYC).", "PBEsol+U single point with band energies (12 atoms, 256 k-points, bands at 31 k-points, spin-polarised): 29 s on 4 vCPUs (AMD EPYC).", "PBEsol+U DFPT permittivity and Born charges with their ground state (12 atoms, 192 k-points, further k-points of its own for the field's response, spin-polarised): 38 s on 16 vCPUs (AMD EPYC).", "phono3py and FourPhonon, phonon Boltzmann transport with three-phonon scattering and randomly sampled four-phonon processes, after a fit of force constants to given forces (12 atoms, 686 three-phonon q-points): 2.9 min on 16 vCPUs (AMD EPYC).", "Together these used 30 vCPU-hours."]}}